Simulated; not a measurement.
{"formula": "Ti(IO3)4", "space_group": "P-1", "property": "spin–orbit splittings at the band edges", "method": {"name": "r²SCAN with spin–orbit coupling", "program": "dft", "known_error": "In our tests on 11 semiconductors with no atom heavier than tellurium, r²SCAN's split-off energies were typically 5% under the measured ones (in Carrier and Wei, arXiv:cond-mat/0403409), while its gaps are usually too narrow, and its spin splittings have had only one test against measurement (Sakano et al., arXiv:1205.3005)."}, "notes": ["The bands, and so the gap, were made self-consistent with spin–orbit coupling, with no atom moved.", "The crystal has an inversion, which with time reversal keeps every level twofold, so no band's spins are split.", "Coordinates of k are in the reciprocal axes of the conventional cell.", "The remaining notes are on the crystal's structure and ground state.", "The gap in r²SCAN is typically 20 to 30% too narrow, by our tests."], "values": {"r²SCAN_gap_without_the_coupling_eV": 2.81, "r²SCAN_gap_with_the_coupling_eV": 2.78, "valence_top_at": "near k = (0.27, 0.27, 0.54)", "conduction_bottom_at": "zone-boundary point k = (0, 0.5, −0.5)", "valence_spin_splitting_meV": 0, "valence_spin_splitting_coefficient_α_eV_Å": 0, "conduction_spin_splitting_meV": 0, "conduction_spin_splitting_coefficient_α_eV_Å": 0}, "structure": {"cell": {"a": 5.38, "b": 6.813, "c": 7.521, "alpha": 89.91, "beta": 75.39, "gamma": 77.88}, "sites": [["Ti", "1a", 0, 0, 0], ["I", "2i", 0.0761, 0.3149, 0.3216], ["I", "2i", 0.4818, 0.2611, 0.7768], ["O", "2i", 0.0621, 0.738, 0.872], ["O", "2i", 0.1551, 0.4423, 0.6124], ["O", "2i", 0.262, 0.9036, 0.1304], ["O", "2i", 0.2751, 0.0743, 0.7991], ["O", "2i", 0.3389, 0.8005, 0.4557], ["O", "2i", 0.3483, 0.4045, 0.1828]], "relaxed_in": "r²SCAN", "starting_structure": "a calculated one from the Open Quantum Materials Database"}, "ground_state": {"method": "r²SCAN", "program": "dft", "energy_above_hull_meV_per_atom": 0, "magnetic_order": "none"}, "notes_on_the_results": {"notes": ["Without the coupling, neither edge is a threefold level that lies clear of the other bands, so no split-off energy is given."]}, "run_times": {"this_property": ["r²SCAN+SOC single point with band energies (17 atoms, 45 k-points, with a search for the band edges over many further k-points): 10 s on 16 vCPUs (AMD EPYC)."]}}